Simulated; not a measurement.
{"formula": "ZnRh2O4", "space_group": "Fd-3m", "property": "point defect", "of": {"defect": "Al on Zn's site"}, "method": {"name": "HSE06 supercell at one k-point, with the atoms held where r²SCAN left them after a search in PBEsol, and corrected for its size", "program": "VASP 6.6.1, with our DFT code for the band gap and the permittivities, and pydefect 0.10.1 for the correction"}, "notes": ["Charges from +1 to −1 were calculated, in a supercell of 84 atoms whose images lie 10.4 Å apart. There, at one mean-value k-point, away from Γ, VASP relaxed nine defect structures with PBEsol, and then, with r²SCAN, the best at each charge that the defect held. A relaxation stops, often at its first step in the second functional, once it is predicted to gain under 4 meV more in the first or 8 meV in the second, and that gain is counted. One that runs out of steps may have up to 50 meV left. The size correction (after Kumagai and Oba) uses a static permittivity of 11.0.", "Only the nearest neighbours are listed, so longer bonds may be left out.", "In such a compound of Rh, HSE06's gap may be too wide as well as too narrow, and the levels' depths err with it.", "The remaining notes are on the crystal's structure and ground state.", "The gap of an oxide of Zn, Cd, In or tetravalent Sn in r²SCAN is often half the real one."], "caution": "Some of these results are doubtful; see the notes after them.", "structure": {"origin_choice": 2, "cell": {"a": 8.521}, "sites": [["Zn", "8a", 0.125, 0.125, 0.125], ["Rh", "16d", 0.5, 0.5, 0.5], ["O", "32e", 0.2599, 0.2599, 0.2599]], "relaxed_in": "r²SCAN", "starting_structure": "a measured one from the Crystallography Open Database"}, "values": {"host_band_gap_eV": 2.9, "stable_charges": [1, 0], "further_charges_may_be_stable": true, "transition_levels": [{"charges": "+1/0", "above_valence_band_eV": 2.64, "below_conduction_band_eV": 0.26}]}, "ground_state": {"method": "r²SCAN", "program": "our DFT code", "energy_above_hull_meV_per_atom": 0, "magnetic_order": "none"}, "notes_on_the_results": {"notes": ["VASP then ran HSE06 on two of the defect's structures and on the perfect cell, with the atoms held. Those are the states that were stable in r²SCAN or might become so, and the hybrid hasn't tested any other charge. The valence-band top is the perfect cell's highest level, moved by r²SCAN's step from its k-point to the true top, and the gap of 2.9 eV is HSE06's by our DFT code.", "As the Fermi level rises through the gap, the defect's charge goes from +1 to 0. (+1/0) lies 2.64 eV above the valence-band top and 0.26 eV below the conduction-band bottom. No negative state was found to be stable in the gap (but no starting structure put a second electron into the first one's distortion).", "Counting from the valence-band top, the study from r²SCAN's energies, in the same gap, has (+1/0) at 2.69 eV. That study's energy at a charge of 0 isn't plain r²SCAN's, whose self-interaction tends to spread a carrier. The trapped electron's energy is taken from its orbital, as calculated in the same structure without that carrier.", "At a charge of +1, it has 4 O at 1.82 Å, where Zn had 4 O at 1.99 Å. At a charge of 0, with one unpaired electron and 80% of the atoms' spin on one Rh, it has 4 O at 1.77 to 1.83 Å, where Zn had 4 O at 1.99 Å.", "At a charge of −1 the extra electrons spread widely from each of the search's usual starting structures that settled in PBEsol, whose conduction band lies too low. So three distorted starting structures were relaxed again at a k-point where that band lies 0.14 eV higher. None gave a settled structure with those electrons localised in the gap. A DX centre isn't ruled out."], "on_the_method": {"known_error": "Twenty donors' levels were 0.13 eV from measured ones on average, but the eight deeper than 0.1 eV were 0.3 off and the worst 1.2."}}, "run_times": {"this_property": ["Our DFT code, r²SCAN single point (14 atoms, 4×4×4 k-mesh): 4 s on 4 vCPUs (AMD EPYC 9R14).", "Our DFT code, HSE06 single point with band energies (14 atoms, 5×5×5 k-mesh, bands at 3 k-points): 57 s on 16 vCPUs (AMD EPYC).", "Our DFT code, r²SCAN single point with band energies (14 atoms, 5×5×5 k-mesh, bands at 4 k-points): 7 s on 4 vCPUs (AMD EPYC).", "Our DFT code, r²SCAN DFPT Γ-point phonons, permittivity and Born charges with their ground state (14 atoms, 5×5×5 k-mesh, further k-points of its own for the field's response): 37 s on 16 vCPUs (AMD EPYC).", "pydefect, finite-size charge corrections, 12 runs: 2 to 3 s each on 4 vCPUs, summing to 34 s.", "Its runs, timed or not, include those on the perfect crystal, and the semilocal search for the defect's structures."]}}